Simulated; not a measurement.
{"formula": "Tl2WCl8", "space_group": "C2/m", "property": "refractive index and optical absorption", "method": {"name": "r²SCAN+rVV10 by independent particles, moved to HSE06's gap, without excitons, local fields, phonons or spin–orbit coupling", "program": "dft"}, "notes": ["Coordinates of k are in the reciprocal axes of the conventional cell.", "The remaining notes are on the crystal's structure and ground state.", "The ground state's two gaps alone don't show whether spin–orbit coupling has inverted the bands."], "caution": "Some of these results are doubtful; see the notes after them.", "values": {"refractive_index_at_589_nm": null, "onset_of_direct_absorption_at_1_per_μm_eV": null}, "structure": {"cell": {"a": 11.86, "b": 9.603, "c": 6.004, "beta": 99.8}, "sites": [["Tl", "4i", 0.3672, 0, 0.2028], ["W", "2a", 0, 0, 0], ["Cl", "4i", 0.1114, 0, 0.3506], ["Cl", "4i", 0.3917, 0, 0.7139], ["Cl", "8j", 0.1176, 0.1674, 0.8868]], "relaxed_in": "r²SCAN+rVV10", "starting_structure": "a calculated one from the Alexandria database"}, "ground_state": {"method": "r²SCAN+rVV10", "program": "dft", "energy_above_hull_meV_per_atom": 93, "magnetic_order": "none"}, "notes_on_the_results": {"notes": ["The unshifted direct gap is under 0.15 eV. The dipoles grow as one over that gap, and a shift doesn't shrink them, so the absorption near the edge can be far too high. So none of the figures in these notes is given as a value.", "Optical spectrum by independent particles, in the DFT code with r²SCAN+rVV10, without excitons, local fields, phonons or spin–orbit coupling. Every transition is moved up by 0.32 eV, which makes the least direct gap 0.42 eV, as in HSE06. The band gap in HSE06 is 0.39 eV, and without phonons nothing is absorbed between the two.", "The transition across r²SCAN+rVV10's least direct gap, at the zone-boundary point k = (0, 0, 0.5), is forbidden or nearly so: its Kane energy 2|p|²/m is under 0.01 eV. The first one at that point whose mean Kane energy is 1 eV or more lies 2.67 eV higher.", "Averaged over polarisations, absorption reaches 1 per μm (10⁴ cm⁻¹) at 0.45 eV, which is 0.06 eV above the band gap of 0.39 eV, and 10 per μm at 0.93 eV. At 589 nm (2.10 eV) it is 20 per μm.", "The polarisations' onsets lie close together: their spread, from where one reaches 1 per μm to where all do, is 0.05 eV.", "Up to 7 eV, the mean ε₂, smoothed by 0.1 eV, has 6 peaks, of which the lowest in energy and the most prominent are 6.9 at 0.7 eV, 5.0 at 3.7 eV, 2.6 at 5.4 eV and 5.8 at 6.7 eV.", "With the ions held, the mean permittivity is 9.40 in the static limit, for a long-wave index of 3.07 and a birefringence of 0.956. At 589 nm the mean refractive index is 2.13 (2.11 along b, 1.95 at 43° from a and 2.41 at 33° from c), with a birefringence of 0.464. That photon's energy lies above the direct gap, so the index there is the real part of a complex one, and can change fast with the wavelength. The mean index doesn't rise from 656 nm to 486, where it is 2.15 and 1.86, so it has no Abbe number.", "Sunlight (AM1.5G) offers 67.0 mA/cm² above the band gap of 0.39 eV, of which a film 500 nm thick on a mirror, with no reflection at its front, absorbs 66.5. With only the radiative loss of a perfect absorber with that gap, the film's efficiency would be 9.3%.", "The shift exceeds the gap that it corrects, so the strength of the absorption near the edge is uncertain. Local fields would lower the index and the absorption most for light polarised perpendicular to its chains. With Tl, spin–orbit coupling could lower the edge by anything from almost nothing to about 1.2 eV, and no value from this spectrum is corrected for that. If p, d or f levels of Tl and W form a band edge, spin–orbit coupling mixes them, which can brighten a weak or forbidden transition, though not one that parity forbids.", "The remaining notes are on the crystal's structure and ground state.", "In r²SCAN+rVV10, a gap as narrow as this crystal's is often half the real one, or less."], "on_the_method": {"known_error": "Our tests don't cover a spectrum that fails its checks."}}, "run_times": {"this_property": ["HSE06 single point with band energies, 2 runs (11 atoms, 54 k-points, bands at 5 k-points): 14 s each on 16 vCPUs (AMD EPYC).", "HSE06 single point (11 atoms, 54 k-points): 9 s on 16 vCPUs (AMD EPYC).", "r²SCAN+rVV10 single point with independent-particle optics (11 atoms, 192 k-points, 113 bands, k·p interpolation between the k-points): 35 s on 16 vCPUs (Intel Xeon).", "r²SCAN+rVV10 single point with independent-particle optics (11 atoms, 192 k-points, 1 k-point for the optics, 20 empty bands): 13 s on 16 vCPUs (AMD EPYC).", "Together these used 23 vCPU-minutes."]}}